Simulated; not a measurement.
{"guest": "Al", "face": "hexagonal MoSi₂(10-11)", "about": "Al in place of Mo, from the face inwards. That bears on whether it gathers at the face of a growing film of MoSi2, or is buried in it. The face was cut from the crystal with a = 4.61, c = 6.60 Å, with Si outermost.", "method": "Plane-wave PAW DFT in VASP 6.6.1, with its usual datasets at 450 eV. rev-vdW-DF2 made the structures, from the proposals of the learned potential PET-MAD. RPBE, BEEF-vdW and r²SCAN+rVV10 are single points on those, with all lengths scaled to each one's own lattice. The face is an ideal one, in a small cell with no other defect, and energies are electronic unless they say otherwise. The slab is Mo18Si40, 10.2 Å thick with its lowest 18 atoms held, in a cell of 0.71 nm² by 23.8 Å. Its k-mesh is 3×3 for structures and 4×4 shifted for energies, which are extrapolated from a Gaussian smearing of 0.2 eV, and have a dipole correction. The slab's runs have no spin, and each state was tested for a magnet from one start in rev-vdW-DF2. Against rev-vdW-DF2's, lengths are +0.5% in RPBE, +0.0% in BEEF-vdW, -0.5% in r²SCAN+rVV10. The guest is counted from solid Al, and the atom that it replaces from solid Mo, which needn't be in equilibrium with this compound.", "search": "One Mo atom was replaced in each of 4 of its planes. At each site, PET-MAD relaxed 32 starts up to 1.5 Å off the site, and DFT the lowest one or two that stayed within 2.4 Å of it and left the other atoms on theirs. Any structure in which whole planes of the film had slid was set aside, even if lower, since these values are for the unfaulted film. The guest may be lower between the atoms, on top of the face, or where a neighbour has filled the site, none of which is sought here, and nor is any barrier.", "known_errors": ["Our check against measurements, mostly quoted ones, had only lone atoms in pure metals, with no halogen and only two on a lattice site. It added the interstitials' zero-point energies. For the deepest H's energy against the enthalpy of solution in the bulk, in 14 cases (H), rev-vdW-DF2 was off by a mean 0.11 eV (24% of their mean size), and by 21% in the changes between them, which met our mark. The first figure is 42% in RPBE, 52% in BEEF-vdW and 23% in r²SCAN+rVV10. For the face's state against the deepest, beside the enthalpy of segregation, in 15 cases (C, S, Si and H), rev-vdW-DF2 was off by a mean 0.29 eV (23% of their mean size), and by 56% in the changes between them, which missed our mark. The first figure is 25% in RPBE, 25% in BEEF-vdW and 30% in r²SCAN+rVV10. Those on a lattice site were off by 0.70 eV (50%) and 0.75 eV (79%), against measurements that we had marked beforehand as weak.", "In random samples, the differences between a case's states and tops moved by a mean 0.01 eV (1% of their mean size) and at most 0.10 eV, in 174 cases, with two more k-points each way in rev-vdW-DF2. Lone atoms' formation energies then moved by a mean 0.01 eV (1% of their mean size) and at most 0.14 eV, in 171 cases. The Bader charges' grid wasn't tested.", "Our DFT code, a second code with its own datasets, differed on the energies between states and tops by a mean 0.02 eV (1% of their mean size) and at most 0.14 eV, in 122 cases, and in r²SCAN+rVV10 by a mean 0.02 eV (1% of their mean size) and at most 0.15 eV, in 122 cases. It didn't repeat the formation energies.", "On lattice sites, a larger slab moved those differences in rev-vdW-DF2 by a mean 0.11 eV (13% of their mean size) and at most 0.53 eV, in 18 cases, and the formation energies by a mean 0.09 eV (5% of their mean size) and at most 0.59 eV, in 20 cases.", "Between the atoms, a larger slab moved those differences in rev-vdW-DF2 by a mean 0.08 eV (4% of their mean size) and at most 0.37 eV, in 9 cases, and the formation energies by a mean 0.05 eV (4% of their mean size) and at most 0.20 eV, in 9 cases.", "With three times the starts, on the same potential, 1 of 119 states and 1 of 15 tops were new or over 0.05 eV lower."], "sites": [{"site_under_the_outermost_atoms_Å": 1.2, "the_guest_lies": "beside or over the vacancy, rather than in it", "formation_energy_eV": {"rev-vdW-DF2": 1.45, "RPBE": 1.57, "BEEF-vdW": 1.62, "r²SCAN+rVV10": 1.73, "range": "0.28 eV, 18% of their mean size", "signs": "agree"}, "energy_over_that_at_4.6_Å_eV": {"rev-vdW-DF2": -1.43, "RPBE": -1.29, "BEEF-vdW": -1.32, "r²SCAN+rVV10": -1.37, "range": "0.14 eV, 10% of their mean size", "signs": "agree"}, "in_rev-vdW-DF2": {"move_off_the_site_Å": 0.98, "height_over_the_clean_face's_outermost_atoms_Å": -0.41, "nearest_neighbours_Å": {"Si": [2.59, 2.59, 2.71, 2.76, 3.06, 3.13], "Mo": [2.87]}, "bader_charge_e": 1.25, "largest_move_of_a_film_atom_Å": 0.35, "it_and_its_neighbours_Å": "Al 0.00 0.00 -0.41; Si 1.55 2.08 -0.44; Si -0.48 -2.50 0.07; Si -1.72 2.05 0.02; Si 0.84 -1.85 -2.28; Mo 2.58 -0.08 -1.67; Si -2.94 -0.45 -1.14; Si 0.85 0.69 -3.34"}}, {"site_under_the_outermost_atoms_Å": 1.7, "the_guest_lies": "beside or over the vacancy, rather than in it", "formation_energy_eV": {"rev-vdW-DF2": 1.57, "RPBE": 1.72, "BEEF-vdW": 1.85, "r²SCAN+rVV10": 1.84, "range": "0.28 eV, 16% of their mean size", "signs": "agree"}, "energy_over_that_at_4.6_Å_eV": {"rev-vdW-DF2": -1.31, "RPBE": -1.15, "BEEF-vdW": -1.1, "r²SCAN+rVV10": -1.26, "range": "0.21 eV, 17% of their mean size", "signs": "agree"}, "in_rev-vdW-DF2": {"move_off_the_site_Å": 1.83, "height_over_the_clean_face's_outermost_atoms_Å": -0.04, "nearest_neighbours_Å": {"Si": [2.46, 2.61, 2.63, 2.78], "Mo": [2.72]}, "bader_charge_e": 1.31, "largest_move_of_a_film_atom_Å": 0.34, "it_and_its_neighbours_Å": "Al 0.00 0.00 -0.04; Si 0.69 -2.34 -0.34; Si -0.66 2.47 -0.58; Si 1.88 1.84 0.03; Mo -2.40 0.62 -1.17; Si -1.07 -1.36 -2.21"}}, {"site_under_the_outermost_atoms_Å": 2.4, "the_guest_lies": "in the site", "formation_energy_eV": {"rev-vdW-DF2": 2.37, "RPBE": 2.37, "BEEF-vdW": 2.44, "r²SCAN+rVV10": 2.56, "range": "0.19 eV, 8% of their mean size", "signs": "agree"}, "energy_over_that_at_4.6_Å_eV": {"rev-vdW-DF2": -0.51, "RPBE": -0.5, "BEEF-vdW": -0.5, "r²SCAN+rVV10": -0.54, "range": "0.04 eV, 8% of their mean size", "signs": "agree"}, "in_rev-vdW-DF2": {"move_off_the_site_Å": 0.15, "height_over_the_clean_face's_outermost_atoms_Å": -2.39, "nearest_neighbours_Å": {"Si": [2.57, 2.57, 2.57, 2.6, 2.6, 2.64, 2.66, 2.67, 3.03, 3.08], "Mo": [3.01, 3.07]}, "bader_charge_e": 1.75, "largest_move_of_a_film_atom_Å": 0.34, "it_and_its_neighbours_Å": "Al 0.00 0.00 -2.39; Si 2.47 0.68 -2.23; Si 1.10 0.21 -0.08; Si -1.29 -0.29 -0.18; Si -1.25 -1.64 -3.96; Si 1.32 0.30 -4.61; Si 1.25 -2.09 -3.41; Si -2.60 0.40 -2.79; Si -0.07 2.46 -3.43; Mo -1.19 0.80 -5.03; Si -0.03 -2.61 -0.86; Mo 1.04 2.64 -1.24; Si -1.40 2.16 -0.70"}}, {"site_under_the_outermost_atoms_Å": 4.6, "the_guest_lies": "in the site", "formation_energy_eV": {"rev-vdW-DF2": 2.88, "RPBE": 2.87, "BEEF-vdW": 2.95, "r²SCAN+rVV10": 3.1, "range": "0.23 eV, 8% of their mean size", "signs": "agree"}, "in_rev-vdW-DF2": {"move_off_the_site_Å": 0.05, "height_over_the_clean_face's_outermost_atoms_Å": -4.51, "nearest_neighbours_Å": {"Si": [2.57, 2.61, 2.64, 2.65, 2.67, 2.69, 2.77, 2.78, 2.8, 2.8], "Mo": [3.11, 3.12]}, "bader_charge_e": 1.75, "largest_move_of_a_film_atom_Å": 0.11, "it_and_its_neighbours_Å": "Al 0.00 0.00 -4.51; Si 1.82 1.74 -3.98; Si -2.50 -0.75 -4.56; Si -1.11 -0.34 -6.89; Si 1.84 -0.62 -2.71; Si -0.05 -2.40 -3.34; Si 0.05 2.40 -5.72; Si 1.37 0.44 -6.88; Si -1.36 -0.41 -2.12; Si -1.38 2.11 -3.31; Si 1.41 -2.09 -5.73; Mo 0.50 1.33 -1.75; Mo -2.42 1.62 -5.63"}}], "run_times": ["rev-vdW-DF2 single points on a crystal at several volumes in VASP, 3 runs (1 to 9 atoms): 353 to 502 s each on 16 vCPUs (AMD EPYC, Intel Xeon).", "RPBE single points on a crystal at several volumes in VASP, 3 runs (1 to 9 atoms): 19 to 166 s each on 16 vCPUs (AMD EPYC, Intel Xeon).", "BEEF-vdW single points on a crystal at several volumes in VASP, 3 runs (1 to 9 atoms): 347 to 733 s each on 16 vCPUs (AMD EPYC).", "r²SCAN+rVV10 single points on a crystal at several volumes in VASP, 3 runs (1 to 9 atoms): 94 to 584 s each on 16 vCPUs (AMD EPYC).", "a search with the learned potential PET-MAD, 5 runs (58 atoms): 45 to 109 s each on 16 vCPUs (AMD EPYC).", "rev-vdW-DF2 relaxation of a slab in VASP, with the learned potential PET-MAD choosing the steps, 8 runs (58 atoms): 452 to 1,611 s each on 16 vCPUs (AMD EPYC, Intel Xeon).", "rev-vdW-DF2 single point on a slab in VASP, with Bader's charges by critic2, 5 runs (58 atoms): 335 to 719 s each on 16 vCPUs (AMD EPYC, Intel Xeon).", "RPBE, BEEF-vdW and r²SCAN+rVV10 single points on a slab in VASP, 5 runs (58 atoms): 1,697 to 2,644 s each on 16 vCPUs (AMD EPYC, Intel Xeon).", "rev-vdW-DF2 test for spin in VASP, 5 runs (58 atoms): 1,036 to 1,215 s each on 16 vCPUs (AMD EPYC, Intel Xeon)."]}